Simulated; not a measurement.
{"formula": "C6H7N3O3", "space_group": "P2_12_12_1", "property": "point defect", "of": {"defect": "H vacancy", "site": ["H", "4a", 0.0538, 0.3836, 0.3714]}, "method": {"name": "r²SCAN+rVV10 supercell at one k-point, searched from several starting structures in PBEsol, corrected for its size, and set against HSE06's band edges", "program": "VASP 6.6.1, with our DFT code for the band edges and the permittivity, and pydefect 0.10.1 for the correction"}, "notes": ["The remaining notes are on the crystal's structure and ground state.", "In a crystal of molecules, the gap in r²SCAN+rVV10 was typically 35 to 45% narrower than by G₀W₀ in our tests."], "caution": "Some of these results are doubtful; see the notes after them.", "structure": {"cell": {"a": 5.675, "b": 7.044, "c": 17.011}, "sites": [["C", "4a", 0.0541, 0.0091, 0.1188], ["C", "4a", 0.0587, 0.1445, 0.1883], ["C", "4a", 0.0552, 0.8134, 0.4147], ["C", "4a", 0.14, 0.228, 0.808], ["C", "4a", 0.1767, 0.6575, 0.27], ["C", "4a", 0.1949, 0.1344, 0.8857], ["H", "4a", -0.0033, 0.9101, 0.461], ["H", "4a", 0.008, 0.1571, 0.7724], ["H", "4a", 0.0538, 0.3836, 0.3714], ["H", "4a", 0.0653, 0.1743, 0.9301], ["H", "4a", 0.2024, 0.1196, 0.2293], ["H", "4a", 0.1777, 0.6366, 0.2069], ["H", "4a", 0.2326, 0.9691, 0.1015], ["O", "4a", 0.0514, 0.6227, 0.4423], ["O", "4a", 0.1055, 0.3219, 0.148], ["O", "4a", 0.1265, 0.4304, 0.8097], ["N", "4a", -0.0277, 0.2234, 0.5324], ["N", "4a", 0.1011, 0.8298, 0.9241], ["N", "4a", 0.1868, 0.9266, 0.8715]], "relaxed_in": "r²SCAN+rVV10", "starting_structure": "a measured one from the Crystallography Open Database"}, "values": {"host_band_gap_eV": 5.21, "stable_charges": [1, 0, -1], "transition_levels": [{"charges": "+1/0", "above_valence_band_eV": 1.46, "below_conduction_band_eV": 3.75}, {"charges": "0/-1", "above_valence_band_eV": 3.0, "below_conduction_band_eV": 2.22}], "formation_energy_with_fermi_level_at_valence_band_top_eV": {"+1": -0.13, "0": 1.33, "-1": 4.33}, "formation_energy_with_fermi_level_in_mid_gap_eV": 1.33, "growth_for_these_energies": {"chemical_potentials_from_elements_at_0_K_eV": {"H": -0.59}, "in_equilibrium_with": ["the phases into which the crystal would decompose, in its place", "elemental C", "solid C₃H₃O₃N₃ from the Materials Project", "solid NH₄CH₂O₂N from the Materials Project", "solid NH₄HCO₃ from the Materials Project"]}, "unpaired_electrons": {"+1": 0, "0": 1, "-1": 0}, "capture_of_a_carrier": {"charge_before": -1, "captures": "hole", "zero_phonon_line_eV": 2.99, "relaxation_energy_eV": 1.13, "mean_phonon_energy_meV": 62, "huang_rhys_factor": null, "classical_barrier_to_nonradiative_capture_eV": 0.77, "emission_peak_if_radiative_eV": 1.87, "emission_width_at_300_K_eV": 0.68}}, "ground_state": {"method": "r²SCAN+rVV10", "program": "our DFT code", "energy_above_hull_meV_per_atom": 459, "magnetic_order": "none"}, "notes_on_the_results": {"notes": ["Charges from +3 to −1 were calculated, in a supercell of 152 atoms whose images lie 9.0 Å apart. There, at one mean-value k-point, away from Γ, VASP relaxed ten defect structures with PBEsol, and then, with r²SCAN+rVV10, the best at each charge that the defect held. A relaxation stops, often at its first step in the second functional, once it is predicted to gain under 4 meV more in the first or 8 meV in the second, and that gain is counted. One that runs out of steps may have up to 50 meV left. The size correction (after Kumagai and Oba) uses a static permittivity taken as 2.8 to 3.1 by axis. In our DFT code's perturbation theory with r²SCAN a polar vibration is too near zero in frequency to fix the permittivity, and that vibration is taken as real and very soft. Of three sites it is on the one that is lowest at a charge of +1, by 0.51 and 1.58 eV in PBEsol. Its other charges were started only there, and on another site its levels may differ. Of the seven sites that H has, only three were calculated.", "Aligned by the mean electrostatic potential, HSE06's valence-band top lies 0.64 eV below r²SCAN+rVV10's, and its conduction-band bottom 0.54 eV above r²SCAN+rVV10's, whose gap is 4.04 eV with the supercell's settings. Unless it is said below, a deep level stays put while those edges move, so its depth changes by that edge's shift.", "At a charge of +1, one H atom nearby moves 1.6 Å, into the empty site (so that the vacancy is then on that atom's site), and then has 1 C at 1.09 Å. At a charge of 0, with one unpaired electron and 68% of the atoms' spin on one C, one H atom nearby moves 1.4 Å, into the empty site (so that the vacancy is then on that atom's site), and then has 1 C at 1.08 Å. At a charge of −1, one H atom nearby moves 1.2 Å, to lie between two empty sites, and then has 1 C at 1.08 Å, while 2 other H atoms move 0.6 to 0.9 Å.", "By these energies the crystal can't form from H₂, N₂ and O₂ at 1000 K and 1 bar (−0.71 eV for H, −1.03 eV for N and −1.10 eV for O), so, of the growths that its competing phases allow, the one that needs the least of those gases is taken, whether or not it is the best. These energies put the crystal 458 meV per atom above its competing phases of other formulas, so it is taken as level with them, which narrows the chemical potentials' range or fixes them.", "At a charge of −1 the defect can capture a hole from the valence-band top, which frees 2.99 eV. The atoms then move, by 10.7 amu^½ Å in mass-weighted distance, and give 1.13 eV to phonons, so the emission peaks at 1.87 eV. Of that relaxation, 0.07 eV is the correction for the cell's size, mostly for the ions' polarisation beyond it. The motion and its forces are only those within the cell. By the forces that set off that motion, the phonons' mean energy is 62 meV, and so the Huang–Rhys factor is 18. That makes the band 0.62 eV wide at half its height in the cold, and 0.68 eV at 300 K. The two states' parabolas cross 0.77 eV up, which is the classical barrier to capture without light. Any error in HSE06's gap passes into these energies. Stiff modes rule the phonons' mean energy, and far softer ones the atoms' motion, so that Huang–Rhys factor can't be trusted. The hole is taken from its band's edge, though by this method it first traps itself in this crystal, by 0.30 eV, which would lower the zero-phonon line by as much. In our tests in GaN, this method's emission peaks were 0.15 to 0.9 eV too low.", "With the Fermi level less than 0.13 eV above the valence-band top, or less than 0.88 eV below the conduction-band bottom, its energy is below zero, so it would form until it had pushed the Fermi level back. No growth is in equilibrium with so unstable a crystal. Its own atoms' chemical potentials are on average 0.46 eV higher than those that are used, and one element's may be many times that, which would shift the formation energies, but not the levels.", "At a charge of +1 and 0 the vacancy has moved from the site that is named to a neighbouring one, which may be of another kind. Only the nearest neighbours are listed, so longer bonds may be left out. HSE06 often makes so wide a gap too narrow, by a few tenths of an eV or, in the widest, by over 2 eV, so levels may lie further from one edge or both than is given, and one just inside the true gap may be missed. The edges' error also passes into the formation energies of charged states, and of those with a shallow or localised carrier.", "The remaining notes are on the crystal's structure and ground state.", "The crystal's relaxation moved far from the starting structure.", "Its volume ends 8% smaller than in the measured structure from which it began. The calculation leaves out thermal and zero-point expansion."], "on_the_method": {"known_error": "This sort of defect wasn't checked systematically, but donors' levels deeper than 0.1 eV were 0.4 eV from measured ones on average, and anion vacancies' 0.6 eV; formation energies were 0.5 eV off for Schottky and Frenkel pairs, nearly all in halides, and a like calculation of neutral oxygen vacancies was 0.8 eV off."}}, "run_times": {"this_property": ["Our DFT code, r²SCAN single point (76 atoms, 12 k-points): 41 s on 4 vCPUs (Intel Xeon).", "Our DFT code, r²SCAN single point (76 atoms, 64 k-points): 64 s on 16 vCPUs (Intel Xeon).", "Our DFT code, r²SCAN single point with band energies, 4 runs (76 atoms): from 15 s (12 k-points, bands at 6 k-points) to 32 s (12 k-points, bands at 17 k-points) on 16 vCPUs (Intel Xeon), summing to 92 s.", "Our DFT code, HSE06 single point with band energies (76 atoms, 8 k-points, bands at 1 k-point): 2.8 min on 16 vCPUs (Intel Xeon).", "Our DFT code, r²SCAN DFPT Γ-point phonons, permittivity and Born charges with their ground state (76 atoms, 12 k-points, further k-points of its own for the field's response): 4.0 min on 16 vCPUs (Intel Xeon).", "pydefect, finite-size charge corrections, 10 runs: 1 to 4 s each on 4 vCPUs, summing to 22 s.", "Its runs, timed or not, include those on the perfect crystal, and any on an element, but not those behind its hull of competing phases."]}}